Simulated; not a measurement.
{"formula": "InSn2Br5", "space_group": "I4/mcm", "property": "Bader charges", "method": {"name": "r²SCAN+rVV10, with Bader's analysis of the density", "program": "our DFT code", "known_error": "In our tests on over 100 crystals, our DFT code's and VASP's mean charges of an element differed by 0.01 e in the median, and by about 0.3 e at most, in perchlorates, where our DFT code's match a calculation with all the electrons."}, "notes": ["A Bader charge is not an oxidation state: in a salt it's usually smaller, and in an alloy it also counts how the atoms share the space.", "Our own script averages the atoms' charges, and gives any maximum of the density on a bond between two like atoms of a non-metal or metalloid to those atoms.", "The values leave out spin–orbit coupling.", "The remaining notes are on the crystal's structure and ground state.", "The gap of a halide in r²SCAN+rVV10 is typically 25 to 35% too narrow, by our tests."], "structure": {"cell": {"a": 8.277, "c": 14.22}, "sites": [["In", "4a", 0, 0, 0.25], ["Sn", "8h", 0.1742, 0.6742, 0], ["Br", "4c", 0, 0, 0], ["Br", "16l", 0.1605, 0.6605, 0.3602]], "relaxed_in": "r²SCAN+rVV10", "starting_structure": "a calculated one from the Materials Project"}, "values": {"mean_charges_e": {"In": 0.77, "Sn": 1.18, "Br": -0.63}, "mean_basin_volumes_Å3": {"In": 29.1, "Sn": 22.9, "Br": 33.7}}, "ground_state": {"method": "r²SCAN+rVV10", "program": "our DFT code", "energy_above_hull_meV_per_atom": 0, "magnetic_order": "none"}, "run_times": {"this_property": ["Our DFT code, r²SCAN+rVV10 single point with Bader charges (16 atoms, 75 k-points): 1.8 min on 4 vCPUs (Intel Xeon)."]}}